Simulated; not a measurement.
{"formula": "BaNi3P3", "space_group": "Pm-3n", "property": "electric field gradients and quadrupole couplings", "method": {"name": "r²SCAN", "program": "our DFT code", "known_error": "In our tests on 74 crystals, 83 quadrupole couplings of various elements lay typically 10% from the measured ones, and within 25% four times in five, though small ones can be far off."}, "notes": ["The gradients are for atoms at rest. Vzz is the tensor's principal value of largest size. A coupling is the size of eQVzz/h, for the isotope's tabulated quadrupole moment Q (Stone, IAEA, INDC(NDS)-0833, 2021).", "The gradient at Ni is less sure than the known error says. In our repeats of gradients over 0.3 × 10²¹ V/m² that passed our other checks, our DFT code's and VASP's sizes differed by over a quarter at 17 of 48 sites of Ni and 12 of 44 of Ir, against 4% of all others."], "caution": "Some of these results are doubtful; see the notes after them.", "values": {"sites": {"Ba": {"Vzz_1e21_V_per_m2": 0.0}, "Ni": {"Vzz_1e21_V_per_m2": 2.22, "asymmetry": 0.0, "Vzz_axis": "along ⟨100⟩", "isotope": "61Ni", "quadrupole_coupling_size_MHz": 8.71, "highest_NQR_line_MHz": 4.36}, "P": {"Vzz_1e21_V_per_m2": 2.05, "asymmetry": 0.0}}}, "structure": {"cell": {"a": 6.238}, "sites": [["Ba", "2a", 0, 0, 0], ["Ni", "6c", 0.25, 0, 0.5], ["P", "6d", 0.25, 0.5, 0]], "relaxed_in": "r²SCAN", "starting_structure": "a calculated one from the Alexandria database"}, "ground_state": {"method": "r²SCAN", "program": "our DFT code", "energy_above_hull_meV_per_atom": 82, "magnetic_order": "none"}, "notes_on_the_results": {"notes": ["Among the atoms of Ni, Vzz lies along 3 different directions.", "By Löwdin's projections, Ni's d orbitals hold 8.81 electrons, and dxy + dx²−y² − (dxz + dyz)/2 − dz² is +0.10, with z along the axis of Vzz. These counts move charge from anions to cations, so they compare only between sites with like neighbours, and to about 0.03 electron. A positive imbalance makes Vzz more positive, but uneven p orbitals, which aren't counted, often outweigh it.", "At P, a coarser mesh of k-points may change the gradient by up to a quarter, or by 0.04 × 10²¹ V/m² where it is small."]}, "run_times": {"this_property": ["Our DFT code, r²SCAN single point with electric field gradients, 2 runs (14 atoms): 26 s (500 k-points) and 38 s (864 k-points) on 4 vCPUs (Intel Xeon).", "Our DFT code, r²SCAN single point (14 atoms, 500 k-points): 29 s on 4 vCPUs (Intel Xeon).", "Together these used 6.2 vCPU-minutes."]}}